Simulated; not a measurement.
{"formula": "BaCaZnO3", "space_group": "Cmcm", "property": "spin–orbit splittings at the band edges", "method": {"name": "r²SCAN with spin–orbit coupling", "program": "dft", "known_error": "In our tests on 11 semiconductors with no atom heavier than tellurium, r²SCAN's split-off energies were typically 5% under the measured ones (in Carrier and Wei, arXiv:cond-mat/0403409), while its gaps are usually too narrow, and its spin splittings have had only one test against measurement (Sakano et al., arXiv:1205.3005)."}, "notes": ["The bands, and so the gap, were made self-consistent with spin–orbit coupling, with no atom moved.", "The crystal has an inversion, which with time reversal keeps every level twofold, so no band's spins are split.", "The remaining notes are on the crystal's structure and ground state.", "The gap in r²SCAN is typically 20 to 30% too narrow, by our tests."], "structure": {"cell": {"a": 3.517, "b": 11.813, "c": 9.103}, "sites": [["Ba", "4c", 0, 0.254, 0.25], ["Ca", "4a", 0, 0, 0], ["Zn", "4c", 0, 0.5268, 0.25], ["O", "4c", 0, 0.9373, 0.25], ["O", "8f", 0, 0.3779, 0.5789]], "relaxed_in": "r²SCAN", "starting_structure": "a calculated one from the Alexandria database"}, "values": {"r²SCAN_gap_without_the_coupling_eV": 3.36, "r²SCAN_gap_with_the_coupling_eV": 3.36, "valence_top_at": "Γ", "conduction_bottom_at": "Γ", "valence_spin_splitting_meV": 0, "valence_spin_splitting_coefficient_α_eV_Å": 0, "conduction_spin_splitting_meV": 0, "conduction_spin_splitting_coefficient_α_eV_Å": 0}, "ground_state": {"method": "r²SCAN", "program": "dft", "energy_above_hull_meV_per_atom": 86, "magnetic_order": "none"}, "notes_on_the_results": {"notes": ["Without the coupling, neither edge is a threefold level that lies clear of the other bands, so no split-off energy is given."]}, "run_times": {"this_property": ["r²SCAN+SOC single point with band energies (12 atoms, 81 k-points, with a search for the band edges over many further k-points): 12 s on 16 vCPUs (AMD EPYC)."]}}